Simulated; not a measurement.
{"formula": "PdCu4Zn15", "space_group": "P4/mmm", "property": "Bader charges", "method": {"name": "r²SCAN, with Bader's analysis of the density", "program": "our DFT code", "known_error": "In our tests on over 100 crystals, our DFT code's and VASP's mean charges of an element differed by 0.01 e in the median, and by about 0.3 e at most, in perchlorates, where our DFT code's match a calculation with all the electrons."}, "notes": ["Sites are numbered by element in the order of the structure's list, and are given only where an element's atoms differ by 0.05 e or more.", "A Bader charge is not an oxidation state: in a salt it's usually smaller, and in an alloy it also counts how the atoms share the space.", "Our own script averages the atoms' charges, and gives any maximum of the density on a bond between two like atoms of a non-metal or metalloid to those atoms.", "Electrons between the atoms, as in an electride, count as an atom's unless the density has a maximum there."], "structure": {"cell": {"a": 3.755, "c": 18.792}, "sites": [["Pd", "1a", 0, 0, 0], ["Cu", "2g", 0, 0, 0.2039], ["Cu", "2g", 0, 0, 0.4009], ["Zn", "1c", 0.5, 0.5, 0], ["Zn", "2e", 0, 0.5, 0.5], ["Zn", "2h", 0.5, 0.5, 0.2028], ["Zn", "2h", 0.5, 0.5, 0.4012], ["Zn", "4i", 0, 0.5, 0.1044], ["Zn", "4i", 0, 0.5, 0.3021]], "relaxed_in": "r²SCAN", "starting_structure": "a calculated one from the Alexandria database"}, "values": {"mean_charges_e": {"Pd": -0.64, "Cu": -0.19, "Zn": 0.09}, "charges_of_unlike_sites_e": {"Zn1": 0.27, "Zn2": 0.06, "Zn3": 0.04, "Zn4": 0.06, "Zn5": 0.14, "Zn6": 0.06}, "mean_basin_volumes_Å3": {"Pd": 17.5, "Cu": 13.2, "Zn": 13.0}}, "ground_state": {"method": "r²SCAN", "program": "our DFT code", "energy_above_hull_meV_per_atom": 41, "magnetic_order": "none"}, "run_times": {"this_property": ["Our DFT code, r²SCAN single point with Bader charges (20 atoms, 800 k-points): 35 s on 16 vCPUs (AMD EPYC)."]}}